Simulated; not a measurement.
{"formula": "Co2S3", "space_group": "R-3", "property": "magnetocrystalline anisotropy and orbital moments", "method": {"name": "r²SCAN with spin–orbit coupling, in the projected form, by second variation, summed by tetrahedra", "program": "dft", "known_error": "On 20 ferromagnetic metals in our tests, given their measured structures and orders, it had the measured easy direction for 16 and the anisotropy constant within a factor of two for 10, but another order can reverse its sign. r²SCAN has no unique form for spins that can tilt. On 60 random magnets with small cells, in the DFT code but with smearing, older PAW data and coarser k-meshes, the spin–orbit part in its multicollinear form, which we trust less, differed from the projected form's by a median of 21%, and had the other sign for 6. In the projected form, second variation came within 10% of self-consistent runs for 56 of the 58 of those that had both."}, "notes": ["The anisotropy is for 0 K, and includes the dipolar energy. We haven't tested the orbital moments against measurements.", "An element's sites are numbered as they come in the structure.", "The remaining notes are on the crystal's structure and ground state.", "Without a U, r²SCAN can turn an insulating sulfide or selenide with moments into a metal, as r²SCAN did GaV₄S₈ in our tests, though most such metals had no gap in HSE06 either.", "r²SCAN can give a metal moments that are too large, or that the real one lacks, and can choose the wrong order."], "caution": "The crystal's structure or ground state is in some doubt; see the notes after the results.", "values": {"anisotropy_constant_MJ_per_m3": 0.12, "anisotropy_energy_meV_per_magnetic_atom": 0.12, "easy_axis": "c", "direction_is_clear_of_the_k_point_error": true, "spin_magnetisation_T": 0.19, "orbital_moments_μB": {"spins along c": {"Co1": 0.061, "Co2": 0.002}, "spins along a": {"Co1": 0.062, "Co2": 0.014}}}, "structure": {"cell": {"a": 5.809, "c": 15.241}, "sites": [["Co", "3a", 0, 0, 0], ["Co", "3b", 0, 0, 0.5], ["Co", "6c", 0, 0, 0.1734], ["S", "18f", 0.0049, 0.3285, 0.0912]], "relaxed_in": "r²SCAN", "starting_structure": "a calculated one from the Alexandria database"}, "ground_state": {"method": "r²SCAN", "program": "dft", "energy_above_hull_meV_per_atom": 55, "magnetic_order": "ferromagnetic", "kind_of_order_is_decided_in_this_method": false}, "notes_on_the_results": {"notes": ["Spin–orbit coupling is added to the collinear state by second variation. In r²SCAN the spin moments within atomic spheres are Co1 1.89, Co2 0.29, Co3 0.09 μB.", "The easy axis is c. Spins at right angles to it, along a, cost 0.116 meV per magnetic atom more, so K = 0.125 MJ/m³, to within about 0.035 from the k-points and how they are summed.", "In meV per magnetic atom, the energy along a less that along c is made of +0.178 from spin–orbit coupling in second variation with smearing, −0.065 from removing the smearing and +0.002 from the dipolar fields between the atoms (without a sample's shape). Half the change in each element's spin–orbit energy is Co +0.196, S −0.023. That splits what two elements cause together equally between them, and would add up to the first part if second order were exact.", "Orbital moments are means over a site's atoms, projected on orthogonalised (Löwdin) atomic orbitals, in second variation, and positive where parallel to the atom's spin.", "The anisotropy field 2|K|/M would be 1.69 T and the hardness 2.13, but no field, magnetic hardness or energy product is given as a value where μ₀M is under 0.2 T.", "The dipolar part is summed over the spin density of the run without spin–orbit coupling. It leaves out each atom's field on itself, taking an atom to be all the points that lie nearest to it. With touching spheres as the atoms, it would be +0.003 meV per magnetic atom, in place of +0.002.", "In its projected form, r²SCAN sees the spin density only along the direction that is being tested, so a tilt of the spins away from that direction has no exchange field.", "The finest k-mesh has 2,744 points. The directions' energies are summed on it by tetrahedra, which have no smearing but converge more slowly with the k-mesh. The density, the spin and orbital moments and the elements' shares have a Gaussian smearing of 0.1 eV. The PAW data and the cutoff, of 561 eV, are the defaults of the DFT code.", "The remaining notes are on the crystal's structure and ground state.", "Another structure of this formula, one from the Materials Project in space group R-3c, lies 32 meV per atom below the crystal.", "The magnetic order is undecided, since the lowest states are too close to rank with confidence."]}, "run_times": {"this_property": ["r²SCAN single point (10 atoms, 7×7×7 k-mesh, spin-polarised): 54 s on 4 vCPUs (Intel Xeon).", "NumPy and SciPy, dipolar sum over the spin density: 10 s on 4 vCPUs (Intel Xeon).", "r²SCAN single point with force-theorem magnetic anisotropy, continued from the converged state (10 atoms, 7×7×7 k-mesh, 14×14×14 k-mesh for the non-self-consistent bands, spin-polarised): 8.3 min on 4 vCPUs (Intel Xeon).", "Together these used 38 vCPU-minutes."]}}